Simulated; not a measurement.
{"property": "binding energies and charge levels of a defect pair", "host": "bulk 2H-WS₂", "formula": "WS2", "space_group": "P6_3/mmc", "defect": "N on a site of S next to O on a site of S", "symbol": "N_S–O_S", "method": "The defects' values and the gaps are calculated by DFT, and not measured. The main ones are the hybrid HSE06's, with r²SCAN's beside them where those were obtained. The program is the DFT code, a plane-wave PAW code, at 420 eV, with one mean-value k-point in each supercell. In every functional the cell is held at the measured lattice, and the host's sites and the distances between them are r²SCAN's. At each charge r²SCAN relaxed many starts in the small cell (sites, bonds made or broken, spins and random moves), and the best of those in the main cell. HSE06 then relaxed the best few at the charges that might be stable, with further starts where a carrier might settle on one atom. Charged cells have Kumagai and Oba's correction (Phys. Rev. B 89, 195205), by our own code, with the static permittivity. Band edges are the perfect crystal's in the same functional, a hybrid's from a coarse mesh plus r²SCAN's change to a fine one, and they aren't shifted to the measured gap. As a check of the size, r²SCAN's lowest structures were relaxed again in the large cell. There is no spin–orbit coupling, dispersion term or vibrational energy. Each run's spin is collinear and fixed. Open shells with no net spin were tried only on dangling bonds in a covalent crystal, or where some moments had turned over by themselves. Holes on separate anions were mostly tried only with parallel spins, so their net spin is undecided.", "known_error": "Against 60 measured levels of pairs, most of them in Si and none a deep one in an oxide, this method's HSE06 missed by 0.09 eV on average and by at most 0.42, so close levels or spins may be in the wrong order, and 14 of the 60 came out metastable or at or beyond a band's edge. Against 18 measured binding energies HSE06 missed by 0.21 eV on average and by at most 0.74, nearly always binding too strongly. Other functionals' values weren't checked against measurements. Levels in wide-gap oxides and nitrides are probably less sure, since they move with the share of exact exchange. The large cell moved about 95% of r²SCAN's levels and bindings by 0.09 eV or less, though it tends to move a layered host's further. Searching 61 defects again, with three times the random moves, found a lower state in HSE06 for 5 of them, by 0.2 to 0.5 eV, and at 7 of 183 stable charges.", "definitions": "The two parts are nearest neighbours of their kinds of site, and an interstitial lies beside its partner or on an atom beside it. A binding energy is the separate parts' energy less the pair's, so it's positive where they attract. At a fixed charge the parts share it in the cheapest way that their counted states allow, which may leave a hole (h⁺) or an electron (e⁻) to the crystal. At a given Fermi level each has its own stable charge, and electrons come and go at that level. A neutral defect is the lowest of its neutral state and its charged ones with their carriers given to the crystal, at the band's edge or self-trapped. Each charge has the lowest sites, shape and spin that were found for it, so a level may join states on unlike sites. Levels are thermodynamic. Stable charges, structures and unlabelled values are HSE06's. A level at or just beyond an edge is of a localised state, and may lie inside the real gap, above all where HSE06's is too narrow. Another functional's values are for the same charges, from its own valence band, and may lie outside its own gap. They're left out where no such state was obtained in it, or its lowest isn't counted. A state isn't counted if a carrier has over 30% of its weight spread on the far half of the atoms, so shallow, hydrogen-like levels are missing, and such a donor or acceptor shows as charged across the gap. Nor is one in which the host breaks down at an extreme charge, by joining its anions with more holes than the parts bring or by further atoms leaving their sites, though most that have a milder charge's shape do count, as do most pairs with v_O at +2. Such states weren't searched in full. A state's energy is its cell's less the perfect cell's, with its electrons exchanged at the valence band's top and no reservoir for its atoms. Its nearest atoms are in Å from its middle. An atom's moment is the spin in its share of the cell, which can be a neighbour's dangling bond's. A small v is a vacancy.", "notes_with_values_in_HSE06_unless_they_name_another_method": ["Some of these results are doubtful; see the notes after them."], "band_gap_eV": {"HSE06": 1.51, "r2SCAN": 1.09}, "binding_energies": {"at_fixed_charge": [{"reaction": "N_S(0) + O_S(0) → N_S–O_S(0)", "binding_eV": {"HSE06": 0.0}}, {"reaction": "N_S(-1) + O_S(0) → N_S–O_S(-1)", "binding_eV": {"HSE06": 0.12, "r2SCAN": 0.1, "r2SCAN_in_the_large_cell": 0.11}}], "by_fermi_level_in_HSE06": [{"fermi_level": "the valence band's top", "reaction": "N_S(0) + O_S(0) → N_S–O_S(0)", "binding_eV": {"HSE06": 0.0}}, {"fermi_level": "mid-gap", "reaction": "N_S(-1) + O_S(0) → N_S–O_S(-1)", "binding_eV": {"HSE06": 0.12}}, {"fermi_level": "the conduction band's bottom", "reaction": "N_S(-1) + O_S(0) → N_S–O_S(-1)", "binding_eV": {"HSE06": 0.12}}], "between_neutral_defects_in_HSE06": {"binding_eV": {"HSE06": 0.0}, "with_their_carriers_in_the_crystal": []}, "further_apart_in_r2SCAN": {"charge": -1, "about": "Some pairings beyond nearest neighbours, on the nearest pair's kinds of site, each relaxed once at its spin, with no search. A negative energy means that it's bound more strongly.", "pairings": [{"sites_apart_Å": 4.44, "energy_above_the_nearest_pair_eV": {"r2SCAN": 0.09}}, {"sites_apart_Å": 4.74, "energy_above_the_nearest_pair_eV": {"r2SCAN": 0.12}}]}}, "stable_charges_in_HSE06": [0, -1], "charge_transition_levels": [{"transition": "(0/-1)", "above_valence_band_eV": {"HSE06": 0.1}, "below_conduction_band_in_HSE06_eV": 1.4}], "parts_alone": {"N_S": {"stable_charges_in_HSE06": [0, -1], "charge_transition_levels": [{"transition": "(0/-1)", "above_valence_band_eV": {"HSE06": 0.22, "r2SCAN": 0.11, "r2SCAN_in_the_large_cell": 0.11}, "below_conduction_band_in_HSE06_eV": 1.29}]}, "O_S": {"stable_charges_in_HSE06": [0], "charge_transition_levels": []}}, "states": [{"method": "HSE06", "charge": 1, "stable_for_fermi_levels_eV": null, "net_spin_μB": 0, "structure": "One N lies 0.59 Å from a 3-fold site of S, with 3 W at 2.00 to 2.01 Å. One O lies 0.53 Å from a 3-fold site of S, with 3 W at 2.05 to 2.07 Å. Those two atoms are 3.06 Å apart.", "energy_eV": {"HSE06": 857.355}, "of_which_Kumagai_Oba_correction_eV": -0.045}, {"method": "HSE06", "charge": 0, "stable_for_fermi_levels_eV": [0.0, 0.1], "net_spin_μB": 1, "structure": "One N lies 0.58 Å from a 3-fold site of S, with 3 W at 2.00 Å. One O lies 0.52 Å from a 3-fold site of S, with 3 W at 2.06 Å. Those two atoms are 4.52 Å apart. Its largest moments, in μB, are 0.19 on N.", "energy_eV": {"HSE06": 857.194}, "of_which_Kumagai_Oba_correction_eV": 0, "nearest_atoms": ["N 0.01 -0.92 -2.06", "O -0.01 0.92 2.06", "W 1.50 -1.78 -3.08", "W -1.49 -1.78 -3.08", "W 0.01 0.81 -3.07", "W -1.52 1.79 3.14", "W 1.51 1.79 3.14", "W -0.01 -0.83 3.14", "S 0.01 -0.92 -4.76", "S -0.01 0.92 4.78", "S -1.55 -1.76 1.55", "S -3.10 0.92 1.56", "S -1.56 3.60 1.56", "S 1.54 3.60 1.56", "S 3.09 0.92 1.56", "S 1.53 -1.76 1.55", "S -1.55 -3.60 -1.50", "S 1.56 -3.61 -1.50", "S 3.11 -0.92 -1.50", "S 1.55 1.77 -1.50", "S -3.09 -0.92 -1.50", "S -1.54 1.77 -1.50"], "next_state_found": {"method": "HSE06", "higher_by_eV": {"HSE06": 0.03}, "net_spin_μB": 1, "structure": "One N lies 0.59 Å from a 3-fold site of S, with 3 W at 2.00 to 2.02 Å. One O lies 0.53 Å from a 3-fold site of S, with 3 W at 2.05 to 2.07 Å. Those two atoms are 3.06 Å apart. Its largest moments, in μB, are 0.18 on N."}}, {"method": "HSE06", "charge": -1, "stable_for_fermi_levels_eV": [0.1, 1.51], "net_spin_μB": 0, "structure": "One N lies 0.41 Å from a 3-fold site of S, with 3 W at 2.02 Å and 1 O at 2.37 Å. One O lies 0.34 Å from a 3-fold site of S, with 3 W at 2.07 Å and 1 N at 2.37 Å. Those two atoms are 2.37 Å apart.", "energy_eV": {"HSE06": 857.298}, "of_which_Kumagai_Oba_correction_eV": 0.281, "nearest_atoms": ["N 0.00 0.00 -1.19", "O 0.00 0.00 1.19", "W 1.44 -0.83 -0.05", "W -1.44 -0.83 -0.05", "W 0.00 1.66 -0.05", "S 1.54 2.68 1.51", "S 3.09 -0.01 1.51", "S -3.09 -0.01 1.51", "S -1.55 -2.67 1.51", "S -1.54 2.68 1.51", "S 1.55 -2.68 1.51", "S 1.53 2.68 -1.59", "S 3.09 -0.02 -1.59", "S -3.09 -0.02 -1.59", "S -1.56 -2.67 -1.59", "S -1.53 2.69 -1.59", "S 1.56 -2.67 -1.59"], "next_state_found": {"method": "HSE06", "higher_by_eV": {"HSE06": 0.14}, "net_spin_μB": 0, "structure": "One N lies 0.54 Å from a 3-fold site of S, with 3 W at 2.02 Å. One O lies 0.52 Å from a 3-fold site of S, with 3 W at 2.06 Å. Those two atoms are 4.49 Å apart."}}], "search": {"charges_tried": [-3, -2, -1, 0, 1, 2, 3], "r2SCAN_relaxations_in_the_small_cell": 248, "r2SCAN_relaxations_in_the_main_cell": 15, "HSE06_relaxations": 9}, "host_crystal": {"lattice": "measured (Schutte et al., Journal of Solid State Chemistry, 1987, doi:10.1016/0022-4596(87)90057-0), with the atoms relaxed in r²SCAN", "primitive_cell_Å": ["3.1530 0.0000 0.0000", "-1.5765 2.7306 0.0000", "0.0000 0.0000 12.3230"], "atoms_Å": ["W 0.0000 1.8204 3.0808", "W 1.5765 0.9102 9.2423", "S 0.0000 1.8204 7.6779", "S 1.5765 0.9102 4.6451", "S 1.5765 0.9102 1.5164", "S 0.0000 1.8204 10.8066"], "static_permittivity_in_r2SCAN_xx_yy_zz": [13.4, 13.4, 5.8], "supercells": {"small": {"atoms": 72, "nearest_image_Å": 10.9}, "main": {"atoms": 120, "nearest_image_Å": 12.6, "matrix": [[0, -4, 0], [1, 0, 1], [-5, -3, 0]], "k_point": [0.23, 0.27, 0.25]}, "large": {"atoms": 240, "nearest_image_Å": 17.6}}}, "notes_on_the_results": {"notes_with_values_in_HSE06_unless_they_name_another_method": ["N_S–O_S(0) has its parts in two layers, facing each other across the gap between them."]}, "run_times": ["search of many r²SCAN relaxations, four at a time, in the small cell, 10 runs (72 atoms): 644 to 1,387 s each on 16 vCPUs (AMD EPYC).", "r²SCAN relaxation, in the main cell, 22 runs: 48 to 140 s each on 8 vCPUs (AMD EPYC, Intel Xeon).", "HSE06 band edges, in the primitive cell (6 atoms): 13 s on 32 vCPUs (AMD EPYC).", "r²SCAN band edges, in the primitive cell, 2 runs (6 atoms): 6 to 11 s each on 32 vCPUs (AMD EPYC).", "HSE06 relaxation, in the main cell, 10 runs: 6 to 11 s each on one H100.", "r²SCAN relaxation, in the large cell, 4 runs: 4 to 8 s each on one H100."]}